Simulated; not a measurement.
{"formula": "TiSe2", "space_group": "P-3m1", "property": "one free layer's structure and bands, and the energy to peel it off the crystal", "method": {"name": "r²SCAN+rVV10", "program": "dft", "known_error": "In our tests its exfoliation energies lay within the wide scatter of measurements for three crystals and 35% under the one measurement for a fourth, and of gapless layers only graphene has been compared, whose work function it put 0.3 eV too low."}, "notes": ["The layer's values leave out spin–orbit coupling.", "The shortest contact between the crystal's layers is Se–Se.", "The layer was relaxed with about 14 Å of vacuum between its images, keeping its symmetry, and wasn't tested for distortions or unstable vibrations. Its cell is converged to about 0.3% by its stress, with any steps made between relaxations in fixed cells.", "The space group and the ground state are the bulk crystal's, as are the sizes of the errors in the later notes, though their warnings about the method hold for the layer too."], "caution": "Some of these results are doubtful; see the notes after them.", "values": {"exfoliation_energy_meV_per_Å2": 21.6, "exfoliation_energy_meV_per_atom": 78, "layer_band_gap_eV": 0.0, "layer_band_overlap_eV": 0.23, "layer_work_function_eV": 5.46, "layer_magnetic_order": "none", "layer_thickness_between_outermost_nuclei_Å": 3.04, "layer_strain_when_freed_percent": 0.0, "layer_spacing_in_the_crystal_Å": 6.08, "shortest_contact_between_layers_Å": 3.66}, "structure": {"free_layer": {"layer_group_in_its_standard_setting": "p-3m1", "cell": {"a": 3.543, "b": 3.543, "gamma": 120.0}, "columns": ["element", "x", "y", "height_Å"], "atoms": [["Ti", 0.0, 0.0, 0.0], ["Se", 0.3333, 0.6667, -1.521], ["Se", 0.6667, 0.3333, 1.521]], "relaxed_in": "r²SCAN+rVV10"}, "bulk_crystal": {"cell": {"a": 3.543, "c": 6.083}, "sites": [["Ti", "1a", 0, 0, 0], ["Se", "2d", "1/3", "2/3", 0.2501]], "relaxed_in": "r²SCAN+rVV10", "starting_structure": "a measured one from the Crystallography Open Database"}}, "ground_state": {"method": "r²SCAN+rVV10", "program": "dft", "energy_above_hull_meV_per_atom": 0, "magnetic_order": "none"}, "notes_on_the_results": {"notes": ["The layer's bands overlap only slightly, and the method makes gaps too narrow, so the real layer may have one.", "The remaining notes are on the crystal's structure and ground state.", "Only estimates put some other structures of this formula higher, so one may still be lower. They rest on stored DFT results in the DFT code's r²SCAN, shifted by a fit to the scale of the DFT code's r²SCAN+rVV10. Only the shift depends on structures that a learned potential relaxed."]}, "run_times": {"this_property": ["r²SCAN+rVV10 single point, 8 runs (3 atoms): from 9 s (256 k-points, cell with vacuum) to 48 s (2,816 k-points) on 4 vCPUs, summing to 3.0 min.", "r²SCAN+rVV10 single point (3 atoms, 2,816 k-points): 9 s on 16 vCPUs (AMD EPYC).", "r²SCAN+rVV10 relaxation in a fixed cell, 2 runs (3 atoms, 256 k-points, cell with vacuum): 14 s (2 steps) and 25 s (4 steps) on 4 vCPUs (Intel Xeon).", "r²SCAN+rVV10 single point with band energies, 2 runs (3 atoms, 256 k-points, cell with vacuum): 13 s (bands at 36 k-points) and 18 s (bands at 168 k-points) on 4 vCPUs (Intel Xeon).", "r²SCAN+rVV10 single point with band energies (3 atoms, 256 k-points, bands at 437 k-points, cell with vacuum): 10 s on 16 vCPUs (Intel Xeon).", "Together these used 22 vCPU-minutes."]}}